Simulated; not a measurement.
{"formula": "CdZnTe2", "space_group": "P3m1", "property": "point defect", "of": {"defect": "interstitial Cd"}, "method": {"name": "r²SCAN+rVV10 supercell at one k-point, searched from several starting structures in PBEsol, corrected for its size, and set against HSE06's band edges", "program": "VASP 6.6.1, with our DFT code for the band edges and the permittivity, and pydefect 0.10.1 for the correction"}, "notes": ["Charges from +2 to 0 were calculated, in a supercell of 48 atoms whose images lie 11.5 Å apart. There, at one mean-value k-point, away from Γ, VASP relaxed seven defect structures with PBEsol, and then, with r²SCAN+rVV10, the best at each charge that the defect held. A relaxation stops, often at its first step in the second functional, once it is predicted to gain under 4 meV more in the first or 8 meV in the second, and that gain is counted. One that runs out of steps may have up to 50 meV left. The size correction (after Kumagai and Oba) uses a static permittivity of 10.1 to 10.5 by axis.", "Each charge's spin was chosen at a k-point that splits degenerate levels, and in PBEsol unless another came close there, so a higher one may be the true one. Only its likeliest places were calculated, so a lower one may have been missed. Only the nearest neighbours are listed, so longer bonds may be left out.", "The remaining notes are on the crystal's structure and ground state.", "The gap in r²SCAN+rVV10 is typically 20 to 30% too narrow, by our tests.", "With spin–orbit coupling a gap in r²SCAN+rVV10 is usually too narrow, so it needn't be nearer the real one than the gap without."], "caution": "Some of these results are doubtful; see the notes after them.", "values": {"host_band_gap_eV": 1.69, "stable_charges": [2, 1, 0], "further_charges_may_be_stable": true, "transition_levels": [{"charges": "+2/+1", "above_valence_band_eV": 0.81, "below_conduction_band_eV": 0.88}, {"charges": "+1/0", "above_valence_band_eV": 1.11, "below_conduction_band_eV": 0.58}], "formation_energy_with_fermi_level_at_valence_band_top_eV": {"+2": -0.01, "+1": 0.81, "0": 1.92}, "formation_energy_with_fermi_level_in_mid_gap_eV": 1.65, "growth_for_these_energies": {"favours_the_defect": "most", "chemical_potentials_from_elements_at_0_K_eV": {"Cd": 0.0}, "in_equilibrium_with": ["the phases into which the crystal would decompose, in its place", "elemental Cd"]}, "opposite_growth": {"chemical_potentials_from_elements_at_0_K_eV": {"Cd": -1.03}, "in_equilibrium_with": ["the phases into which the crystal would decompose, in its place", "elemental Te", "solid CdTe from the Materials Project"], "adds_to_formation_energy_eV": 1.03}, "unpaired_electrons": {"+2": 0, "+1": 1, "0": 0}, "capture_of_a_carrier": {"charge_before": 2, "captures": "electron", "zero_phonon_line_eV": 0.87, "relaxation_energy_eV": 0.15, "mean_phonon_energy_meV": 16, "huang_rhys_factor": 9.6, "classical_barrier_to_nonradiative_capture_eV": 0.87, "emission_peak_if_radiative_eV": 0.72, "emission_width_at_300_K_eV": 0.21}}, "structure": {"cell": {"a": 4.434, "c": 7.355}, "sites": [["Cd", "1a", 0, 0, 0], ["Zn", "1b", "1/3", "2/3", 0.4924], ["Te", "1a", 0, 0, 0.3819], ["Te", "1b", "1/3", "2/3", 0.8508]], "relaxed_in": "r²SCAN+rVV10", "starting_structure": "a calculated one from the Alexandria database"}, "ground_state": {"method": "r²SCAN+rVV10", "program": "our DFT code", "energy_above_hull_meV_per_atom": 25, "magnetic_order": "none"}, "notes_on_the_results": {"notes": ["Aligned by the mean electrostatic potential, HSE06's valence-band top lies 0.23 eV below r²SCAN+rVV10's, and its conduction-band bottom 0.22 eV above r²SCAN+rVV10's, whose gap is 1.24 eV with the supercell's settings. These values leave out spin–orbit coupling, which narrows the ground state's gap by 0.27 eV. Unless it is said below, a deep level stays put while those edges move, so its depth changes by that edge's shift.", "At a charge of +2, it has 6 Te at 2.90 to 3.39 Å and 3 Zn at 2.96 to 3.08 Å. At a charge of +1, with one unpaired electron and 42% of the atoms' spin on one Cd, it has 3 Zn at 2.90 to 2.97 Å, 6 Te at 2.97 to 3.34 Å and 3 Cd at 3.60 Å. At a charge of 0, it has 3 Cd at 2.91 to 2.94 Å, 3 Te at 3.09 to 3.13 Å and 3 Zn at 3.39 to 3.43 Å.", "These energies put the crystal 25 meV per atom above its competing phases of other formulas, which is within the functional's error, so it is taken as level with them, which narrows the chemical potentials' range or fixes them.", "At a charge of +2 the defect can capture an electron from the conduction-band bottom, which frees 0.87 eV. The atoms then move, by 3.4 amu^½ Å in mass-weighted distance, and give 0.15 eV to phonons, so the emission peaks at 0.72 eV. Of that relaxation, 0.04 eV is the correction for the cell's size, mostly for the ions' polarisation beyond it. The motion and its forces are only those within the cell. By the forces that set off that motion, the phonons' mean energy is 16 meV, and so the Huang–Rhys factor is 9.6. That makes the band 0.11 eV wide at half its height in the cold, and 0.21 eV at 300 K. The two states' parabolas cross 0.87 eV up, which is the classical barrier to capture without light. Any error in HSE06's gap passes into these energies. Stiff modes rule the phonons' mean energy, so the Huang–Rhys factor is a lower bound. In our tests in GaN, this method's emission peaks were 0.15 to 0.9 eV too low.", "No run was made at a negative charge, since the search stops where PBEsol shows no level of the defect's own for more electrons, so such a state isn't ruled out.", "The remaining notes are on the crystal's structure and ground state.", "Another structure of this formula, one from the Materials Project in space group I-42d, lies 22 meV per atom below the crystal."], "on_the_method": {"known_error": "This sort of defect wasn't checked systematically, but donors' levels deeper than 0.1 eV were 0.4 eV from measured ones on average, and anion vacancies' 0.6 eV; formation energies were 0.5 eV off for Schottky and Frenkel pairs, nearly all in halides, and a like calculation of neutral oxygen vacancies was 0.8 eV off."}}, "run_times": {"this_property": ["Our DFT code, r²SCAN single point, 2 runs (4 atoms): 3 s (75 k-points) and 6 s (375 k-points) on 4 vCPUs (AMD EPYC).", "Our DFT code, r²SCAN single point with band energies, 2 runs (4 atoms, 75 k-points): 4 s (bands at 7 k-points) and 7 s (bands at 68 k-points) on 4 vCPUs (AMD EPYC).", "Our DFT code, HSE06 single point (4 atoms, 144 k-points): 20 s on 16 vCPUs (AMD EPYC).", "Our DFT code, r²SCAN single point with band energies (4 atoms, 196 k-points, bands at 4 k-points): 6 s on 4 vCPUs (AMD EPYC).", "Our DFT code, r²SCAN DFPT Γ-point phonons, permittivity and Born charges with their ground state (4 atoms, 240 k-points, 756-point k-mesh for the density and further k-points of its own for the field's response): 38 s on 16 vCPUs (AMD EPYC).", "pydefect, finite-size charge corrections, 9 runs: 2 s each on 4 vCPUs (AMD EPYC), summing to 18 s.", "Its runs, timed or not, include those on the perfect crystal, and any on an element, but not those behind its hull of competing phases."]}}